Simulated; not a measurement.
{"formula": "Ba3Pd2Bi3", "space_group": "Cmcm", "property": "Bader charges", "method": {"name": "r²SCAN+rVV10, with Bader's analysis of the density", "program": "our DFT code", "known_error": "In our tests on over 100 crystals, our DFT code's and VASP's mean charges of an element differed by 0.01 e in the median, and by about 0.3 e at most, in perchlorates, where our DFT code's match a calculation with all the electrons."}, "notes": ["Sites are numbered by element in the order of the structure's list, and are given only where an element's atoms differ by 0.05 e or more.", "A Bader charge is not an oxidation state: in a salt it's usually smaller, and in an alloy it also counts how the atoms share the space.", "Our own script averages the atoms' charges, and gives any maximum of the density on a bond between two like atoms of a non-metal or metalloid to those atoms.", "Electrons between the atoms, as in an electride, count as an atom's unless the density has a maximum there.", "The values leave out spin–orbit coupling."], "structure": {"cell": {"a": 4.961, "b": 12.075, "c": 16.75}, "sites": [["Ba", "4c", 0, 0.1246, 0.25], ["Ba", "8f", 0, 0.4121, 0.1096], ["Pd", "8f", 0, 0.2979, 0.5965], ["Bi", "4c", 0, 0.8204, 0.25], ["Bi", "8f", 0, 0.1293, 0.0342]], "relaxed_in": "r²SCAN+rVV10", "starting_structure": "a calculated one from the Alexandria database"}, "values": {"mean_charges_e": {"Ba": 1.21, "Pd": -0.74, "Bi": -0.72}, "charges_of_unlike_sites_e": {"Bi1": -1.19, "Bi2": -0.48}, "mean_basin_volumes_Å3": {"Ba": 29.0, "Pd": 26.6, "Bi": 36.9}}, "ground_state": {"method": "r²SCAN+rVV10", "program": "our DFT code", "energy_above_hull_meV_per_atom": 32, "magnetic_order": "none"}, "run_times": {"this_property": ["Our DFT code, r²SCAN+rVV10 single point with Bader charges (16 atoms, 160 k-points): 23 s on 16 vCPUs (AMD EPYC)."]}}